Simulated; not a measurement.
{"material": "amorphous BeTiO₃ on Si", "family": "amorphous insulators on silicon, germanium and other cubic channels", "design": {"channel": "Si", "host": "Be", "guest": "Ti", "share": 0.5, "nitrogen": 0}, "what": "one cell of amorphous BeTiO₃", "formula": "Be24Ti24O72", "method": "Quenched from the melt with the learned potential PET-MAD, which also gave the vibrations, and relaxed with its cell in r²SCAN (our DFT code). The gap with vibrations is from one snapshot, so its difference from the gap at rest is noisy. A gap is at Γ. It passes over one filled level for every 20 anions, and up to as many empty ones that are spread over fewer than ten atoms. The optical permittivity is from r²SCAN in VASP.", "check_against_measurements": {"summary": "This method failed its check, against internal photoemission from one group on 12 channels and photoemission from seven groups on silicon. Between channels, a change in the insulator's conduction edge over the channel's valence edge was 0.68 eV off (root mean square), where 0.5 was allowed and predicting no change gives 0.70. A change of insulator was 0.69 eV off for electrons, against 0.64, and 0.87 for holes, against 0.92. Without silica, both were about twice as far off as predicting no change. Against internal photoemission, the conduction edges of insulators other than silica lay 0.5 eV too low on silicon, on average, and 0.5 eV too high on germanium. Barriers for holes were 0.7 eV too high on average, and Al₂O₃'s and HfO₂'s on silicon 0.9 to 2.3 eV too high. Nine of the alloy channels weren't compared, SiGe among them. The channel's gap, which the barrier for electrons subtracts, is unchecked, as are the density, the permittivity and the bonds.", "properties": {}}, "caveats": ["By our own rule, a cell is partly crystallised if its cations' strongest Bragg peak is over half a perfect crystal's. Glassy ones have 0.15 to 0.4 of it, and some lie between.", "The hybrid's gaps of these glasses can miss those of real films by about 2 eV either way. Silica's is 9.9 eV against a measured 8.9 (Afanas'ev and Stesmans, 2000)."], "quench_ps": 14.7, "partly_crystallised": false, "density_g_cm3": 3.022, "optical_permittivity_zz": 3.927, "gap_ev": {"r2scan": 3.515, "hse06": 4.751, "dielectric_dependent_pbe0": 5.567, "dielectric_dependent_pbe0_with_vibrations": 5.314}, "cations": {"Be": {"anions_around": 3.5, "median_bond_angstrom": 1.595}, "Ti": {"anions_around": 5.458, "median_bond_angstrom": 1.924}}, "largest_force_left_ev_angstrom": 0.034, "structure_from_learned_potential": {"lattice_angstrom": [[11.097, 0.0, 0.0], [0.0, 11.097, 0.0], [0.0, 0.0, 11.097]], "sites_fractional": [["O", 0.6471, 0.7444, 0.4326], ["O", 0.4658, 0.7994, 0.5722], ["O", 0.3037, 0.7447, 0.7723], ["O", 0.2743, 0.3766, 0.9248], ["Be", 0.9668, 0.0461, 0.4551], ["O", 0.2433, 0.7947, 0.509], ["Be", 0.5166, 0.9167, 0.9418], ["O", 0.937, 0.974, 0.7697], ["Be", 0.5748, 0.2201, 0.6865], ["O", 0.153, 0.9288, 0.6885], ["O", 0.2626, 0.3548, 0.564], ["O", 0.0433, 0.6803, 0.4125], ["Ti", 0.0025, 0.0529, 0.942], ["O", 0.0226, 0.7791, 0.1752], ["Be", 0.7763, 0.6058, 0.7559], ["O", 0.7212, 0.9192, 0.6705], ["Be", 0.9236, 0.6142, 0.3555], ["Be", 0.5832, 0.2248, 0.1464], ["Be", 0.1662, 0.069, 0.7358], ["Be", 0.7823, 0.2336, 0.5653], ["Ti", 0.3431, 0.6676, 0.6219], ["O", 0.6976, 0.6448, 0.6336], ["Ti", 0.9912, 0.6088, 0.5898], ["Ti", 0.364, 0.4071, 0.4272], ["O", 0.5652, 0.5316, 0.0668], ["Be", 0.0172, 0.8952, 0.6498], ["Ti", 0.3792, 0.7189, 0.116], ["O", 0.4263, 0.544, 0.664], ["Be", 0.733, 0.6496, 0.4995], ["O", 0.8915, 0.5351, 0.7115], ["O", 0.3013, 0.6141, 0.0273], ["Ti", 0.4106, 0.2731, 0.914], ["O", 0.6964, 0.9021, 0.2244], ["O", 0.0298, 0.4439, 0.5692], ["O", 0.9329, 0.4858, 0.286], ["O", 0.8697, 0.1047, 0.544], ["Ti", 0.2318, 0.1772, 0.5498], ["Be", 0.4211, 0.8001, 0.8313], ["O", 0.9185, 0.1932, 0.9755], ["O", 0.6309, 0.345, 0.221], ["O", 0.0851, 0.1396, 0.4235], ["O", 0.011, 0.4134, 0.9984], ["Ti", 0.181, 0.4964, 0.9777], ["Ti", 0.017, 0.3889, 0.1685], ["O", 0.7707, 0.3486, 0.9723], ["O", 0.5633, 0.3467, 0.6272], ["O", 0.5136, 0.6836, 0.2379], ["O", 0.3826, 0.6247, 0.4483], ["O", 0.5022, 0.4064, 0.8412], ["O", 0.7434, 0.329, 0.4553], ["O", 0.3416, 0.1377, 0.9932], ["Be", 0.9261, 0.4111, 0.6566], ["Ti", 0.13, 0.867, 0.1065], ["O", 0.8758, 0.2865, 0.6652], ["O", 0.8497, 0.9574, 0.9901], ["O", 0.1234, 0.6029, 0.8636], ["O", 0.9924, 0.9104, 0.5052], ["O", 0.7965, 0.735, 0.8326], ["O", 0.2073, 0.4871, 0.3878], ["Ti", 0.9934, 0.8531, 0.3381], ["Ti", 0.6145, 0.7874, 0.6421], ["Be", 0.3768, 0.1707, 0.2983], ["Ti", 0.706, 0.7382, 0.2458], ["O", 0.6749, 0.1523, 0.6231], ["Ti", 0.6237, 0.4264, 0.9559], ["O", 0.0743, 0.0235, 0.0989], ["Be", 0.9584, 0.1809, 0.6315], ["O", 0.3001, 0.1133, 0.6925], ["O", 0.2723, 0.0207, 0.4873], ["O", 0.7022, 0.5477, 0.2871], ["O", 0.8557, 0.7365, 0.306], ["O", 0.4296, 0.9425, 0.8347], ["O", 0.1275, 0.0989, 0.8662], ["O", 0.5481, 0.7452, 0.7802], ["Ti", 0.7031, 0.978, 0.0805], ["O", 0.0933, 0.1626, 0.645], ["Be", 0.4054, 0.0638, 0.7729], ["Be", 0.91, 0.3319, 0.948], ["Be", 0.2826, 0.9613, 0.3561], ["Ti", 0.8056, 0.8954, 0.832], ["O", 0.2768, 0.0793, 0.2566], ["O", 0.3567, 0.2424, 0.41], ["O", 0.4763, 0.1547, 0.2083], ["Be", 0.8047, 0.232, 0.067], ["Ti", 0.2103, 0.6698, 0.4088], ["O", 0.1557, 0.483, 0.1498], ["Be", 0.7554, 0.0437, 0.6118], ["O", 0.6858, 0.5548, 0.8615], ["Be", 0.2243, 0.9182, 0.5681], ["O", 0.7015, 0.1413, 0.1032], ["O", 0.7194, 0.7171, 0.0796], ["O", 0.5288, 0.2901, 0.0253], ["Be", 0.5, 0.4387, 0.707], ["Ti", 0.7799, 0.3956, 0.3009], ["O", 0.0926, 0.2509, 0.2051], ["Be", 0.1659, 0.4552, 0.539], ["O", 0.2646, 0.6694, 0.2497], ["O", 0.9434, 0.0104, 0.3093], ["Ti", 0.3824, 0.0437, 0.1137], ["O", 0.5265, 0.9829, 0.0651], ["O", 0.4898, 0.177, 0.7916], ["Ti", 0.545, 0.4899, 0.2348], ["O", 0.0146, 0.7498, 0.6875], ["Ti", 0.4748, 0.7592, 0.3982], ["O", 0.656, 0.8978, 0.9202], ["O", 0.306, 0.873, 0.103], ["O", 0.1009, 0.8468, 0.9381], ["Be", 0.2517, 0.518, 0.2457], ["O", 0.3806, 0.4504, 0.2506], ["Ti", 0.1373, 0.7562, 0.8083], ["Be", 0.6141, 0.3703, 0.5012], ["O", 0.1876, 0.594, 0.5873], ["O", 0.406, 0.8862, 0.337], ["O", 0.4801, 0.7676, 0.9793], ["Ti", 0.6438, 0.7035, 0.9377], ["O", 0.1527, 0.9073, 0.3014], ["O", 0.8579, 0.5969, 0.4833], ["O", 0.5292, 0.4394, 0.417], ["O", 0.858, 0.3019, 0.1862], ["Ti", 0.0962, 0.0991, 0.2662]]}, "structure_after_r2scan": {"lattice_angstrom": [[11.221, -0.022, 0.164], [-0.022, 10.999, 0.327], [0.164, 0.327, 11.217]], "sites_fractional": [["O", 0.6514, 0.7349, 0.4212], ["O", 0.4695, 0.7877, 0.5685], ["O", 0.3003, 0.7515, 0.7583], ["O", 0.2836, 0.3842, 0.9371], ["Be", 0.9621, 0.0435, 0.4457], ["O", 0.2437, 0.7914, 0.5146], ["Be", 0.5186, 0.9145, 0.9403], ["O", 0.9219, 0.9702, 0.7241], ["Be", 0.5733, 0.2204, 0.6899], ["O", 0.1423, 0.9223, 0.6841], ["O", 0.2577, 0.3483, 0.5599], ["O", 0.044, 0.6762, 0.4152], ["Ti", 0.9978, 0.0707, 0.9694], ["O", 0.0342, 0.779, 0.1762], ["Be", 0.7765, 0.6053, 0.7584], ["O", 0.708, 0.9158, 0.6617], ["Be", 0.924, 0.6127, 0.3619], ["Be", 0.5869, 0.2236, 0.1525], ["Be", 0.1509, 0.0618, 0.7313], ["Be", 0.7788, 0.233, 0.5636], ["Ti", 0.335, 0.658, 0.619], ["O", 0.6955, 0.6456, 0.639], ["Ti", 0.9888, 0.6036, 0.5924], ["Ti", 0.359, 0.4037, 0.4233], ["O", 0.5618, 0.5344, 0.0688], ["Be", 0.0081, 0.8885, 0.6379], ["Ti", 0.3859, 0.7196, 0.1192], ["O", 0.4219, 0.5395, 0.6718], ["Be", 0.7341, 0.6537, 0.5052], ["O", 0.8852, 0.524, 0.7143], ["O", 0.3034, 0.6281, 0.0238], ["Ti", 0.415, 0.2787, 0.9204], ["O", 0.6979, 0.8979, 0.2048], ["O", 0.0267, 0.4393, 0.5724], ["O", 0.931, 0.4874, 0.2933], ["O", 0.8616, 0.1044, 0.529], ["Ti", 0.2277, 0.1713, 0.5466], ["Be", 0.4113, 0.8129, 0.806], ["O", 0.9264, 0.2149, 0.9934], ["O", 0.6315, 0.3437, 0.2237], ["O", 0.087, 0.1349, 0.4185], ["O", 0.0134, 0.433, 0.0115], ["Ti", 0.1913, 0.5063, 0.9843], ["Ti", 0.0192, 0.3984, 0.1765], ["O", 0.775, 0.3633, 0.9857], ["O", 0.5681, 0.3518, 0.632], ["O", 0.5145, 0.6774, 0.242], ["O", 0.3778, 0.6238, 0.449], ["O", 0.5137, 0.4078, 0.8449], ["O", 0.7385, 0.3326, 0.4577], ["O", 0.3381, 0.1398, 0.001], ["Be", 0.9202, 0.4002, 0.6577], ["Ti", 0.1417, 0.8609, 0.0953], ["O", 0.8713, 0.273, 0.6615], ["O", 0.8539, 0.9754, 0.9679], ["O", 0.1306, 0.6006, 0.8599], ["O", 0.987, 0.905, 0.4971], ["O", 0.7987, 0.7395, 0.8253], ["O", 0.2054, 0.4907, 0.3901], ["Ti", 0.0004, 0.8501, 0.3361], ["Ti", 0.6063, 0.7823, 0.6518], ["Be", 0.3781, 0.1636, 0.3008], ["Ti", 0.7159, 0.7323, 0.2429], ["O", 0.6703, 0.1504, 0.6252], ["Ti", 0.6251, 0.4295, 0.9641], ["O", 0.0894, 0.0207, 0.1015], ["Be", 0.9487, 0.1631, 0.6279], ["O", 0.2886, 0.1074, 0.6939], ["O", 0.2754, 0.0166, 0.4876], ["O", 0.7027, 0.5466, 0.2806], ["O", 0.8613, 0.7367, 0.3024], ["O", 0.4248, 0.9445, 0.8388], ["O", 0.101, 0.0902, 0.8569], ["O", 0.536, 0.7464, 0.792], ["Ti", 0.7019, 0.987, 0.0668], ["O", 0.0852, 0.1542, 0.6344], ["Be", 0.393, 0.0702, 0.778], ["Be", 0.9132, 0.3555, 0.9636], ["Be", 0.2853, 0.9542, 0.3607], ["Ti", 0.8059, 0.9012, 0.8149], ["O", 0.2793, 0.075, 0.2585], ["O", 0.3497, 0.2389, 0.4048], ["O", 0.4812, 0.1466, 0.2151], ["Be", 0.8083, 0.2435, 0.08], ["Ti", 0.2103, 0.6791, 0.4061], ["O", 0.1596, 0.4892, 0.1559], ["Be", 0.7473, 0.0414, 0.6011], ["O", 0.6867, 0.5612, 0.8675], ["Be", 0.2231, 0.913, 0.5701], ["O", 0.7069, 0.1461, 0.1073], ["O", 0.7341, 0.7067, 0.0782], ["O", 0.5306, 0.288, 0.0308], ["Be", 0.5064, 0.4409, 0.711], ["Ti", 0.7785, 0.3956, 0.3018], ["O", 0.0954, 0.2538, 0.2003], ["Be", 0.162, 0.4519, 0.5367], ["O", 0.267, 0.6718, 0.2486], ["O", 0.953, 0.0115, 0.3011], ["Ti", 0.3891, 0.043, 0.1177], ["O", 0.5322, 0.9992, 0.0494], ["O", 0.4778, 0.1822, 0.7927], ["Ti", 0.5449, 0.4905, 0.2354], ["O", 0.0127, 0.7405, 0.6847], ["Ti", 0.4817, 0.7532, 0.3972], ["O", 0.6602, 0.9016, 0.9145], ["O", 0.3153, 0.8769, 0.1032], ["O", 0.1104, 0.8373, 0.9365], ["Be", 0.2506, 0.5229, 0.2507], ["O", 0.3792, 0.4545, 0.2515], ["Ti", 0.1354, 0.7576, 0.8014], ["Be", 0.6109, 0.373, 0.5028], ["O", 0.1848, 0.5861, 0.588], ["O", 0.4097, 0.8823, 0.3355], ["O", 0.5025, 0.7738, 0.0063], ["Ti", 0.6513, 0.7077, 0.9464], ["O", 0.1612, 0.8903, 0.3144], ["O", 0.8559, 0.5989, 0.4887], ["O", 0.523, 0.4351, 0.417], ["O", 0.862, 0.3051, 0.195], ["Ti", 0.104, 0.1016, 0.2651]]}, "run_times": ["r²SCAN and HSE06 on the channel's crystal in our DFT code (8 atoms): 26 s on 16 vCPUs (Intel Xeon).", "melt, quench and vibrations of the glass with PET-MAD, 6 runs (120 atoms): 2,001 to 2,997 s each on 4 vCPUs (AMD EPYC, Intel Xeon).", "r²SCAN relaxation of the glass in our DFT code, 6 runs (120 atoms): 255 to 1,014 s each on 16 vCPUs (AMD EPYC, Intel Xeon).", "levels of the glass in our DFT code, once with HSE06 and twice with dielectric-dependent PBE0, 6 runs (120 atoms): 254 to 688 s each on 16 vCPUs (AMD EPYC, Intel Xeon).", "melt and quench of the insulator on the channel with PET-MAD, 10 runs (234 atoms): 1,028 to 6,361 s each on 16 vCPUs (AMD EPYC).", "r²SCAN relaxation of the stack in our DFT code, 10 runs (234 atoms): 130 to 381 s each on 16 vCPUs (AMD EPYC, Intel Xeon)."]}